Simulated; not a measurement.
{"case": "H as an interstitial at the interface of TiC(111) on 4H-SiC(0001)", "method": "The results below are calculated by density functional theory, and not measured. Each follows the name of its functional. The learned potential PET-MAD relaxed 123 starting structures. From its lowest, the roomiest holes and displacements of the best, r²SCAN in our DFT code (PAW, 500 eV, Gaussian smearing of 0.1 eV) relaxed 28 to 0.02 eV/Å on a shifted 4×4 k-mesh, and gave the listed sites' values on 8×8. The slab has a dipole correction. Its two ends are held, at the distance that PET-MAD's relaxation or else the clean cell gave, unless r²SCAN's stress across it was over 0.3 GPa and so reset that. HSE06, also in our DFT code, ran on the whole cell at r²SCAN's structures. Its value is its difference from r²SCAN on 5×5, added to r²SCAN's. Taking that on 4×4 instead moves the energies and shifts that are given by up to 0.02 eV. For 4 of HSE06's sites our DFT code warned that a state with a gap or unpaired electrons might lie lower, which wasn't pursued. Band edges are the bulk crystal's in the same functional, placed in the cell by the potential at its atoms. For the lower density, only each region's lowest site, and any undistorted rival of a distorted one, were relaxed again by r²SCAN in a wider cell, with spin where they had it and values on 3×3. The meshes leave a change of under about 0.03 eV between the densities unresolved. A site has spin only where a moment is given. Nothing has spin–orbit coupling.", "check_against_measurements": "Too few measurements were found to check this method on compounds: r²SCAN missed 5 measured shifts of the barrier, all but one by hydrogen at an unknown density, by 0.06 eV (root mean square), against 0.14 eV for guessing no change. At contacts on Si and Ge the same method failed its checks of both segregation energies and shifts. No measurement tested a segregation or partition energy at a contact on a compound, which site is lowest, the barriers themselves, or any value in HSE06 or at the lower density.", "numerical_checks": "In 24 cases at contacts, r²SCAN single points in VASP came within 0.08 eV of our DFT code's for one segregation energy each and any shift, and a finer k-mesh moved those by up to 0.04 eV. A longer search found no lower site for that energy but for a form of Se in Si that only a dense sheet can take. A slab thinner by a fifth moved four dopants' energies at one contact by up to 0.07 eV from the semiconductor's interior and 0.13 eV from the metal's.", "limits": "This is one ordered interface at 0 K, with one dopant atom in each cell. It has no steps, dislocations, vacancies, clusters or second phases, which can dominate a real sample, and nothing tests whether so much of the dopant would dissolve.", "interface": "Calculated figures here are r²SCAN's, unless another method is named. TiC (rock salt, space group Fm-3m, with a = 4.33 Å before straining) is laid with its (111) face on 4H-SiC(0001), and its [−1 0 1] direction along the semiconductor's [1 1 −2 0]. The semiconductor has r²SCAN's own lattice, and the contact is strained to fit it, by +0.6% both along that direction and across it. That leaves it under a mean tension of 2.2 GPa, which a relaxed film lacks. That stress lowers a dopant's energy inside the contact by about 0.07 eV for each 5 Å³ that it adds, and does the opposite for one that shrinks the crystal. This orientation was picked because it fits a small cell, and needn't be the one in which a real film grows. The 4H-SiC ends in a plane of 4 Si. The next plane has 4 Ti, and the one over it 4 C. The bonds from the semiconductor to the contact, up to 1.2 times the sum of the covalent radii, are 12 Si–Ti of 2.71 Å and 4 C–Ti of 2.68 Å. The slab has 23 Å of the semiconductor under 16 Å of the contact. The contact's far face is held on the strained crystal's sites, and is bare. Hydrogen closes every bond of the semiconductor's far face. A thick or doped crystal would screen the semiconductor's polarisation, but this slab doesn't, so an electron's energy falls by 0.025 eV for each Å of depth. The learned potential PET-MAD searched over where the contact begins and how the two lie, and r²SCAN relaxed 3 of its lowest structures. The lowest of those was taken, with chemical potentials in the middle of their range. Short anneals with that potential then found no lower arrangement of the same atoms. The search may have missed a lower structure, and kept only abrupt ones, so any mixing or further reaction of the two crystals is left out. The structure wasn't compared with a measured one.", "definitions": "The segregation energy is that of the cell with H on the lowest site found at the interface, less that with it on the lowest found in one side's interior, both as an interstitial. It is negative where the dopant prefers the interface, which reaches from about 2.6 Å under the boundary to 4.1 Å over it. The boundary is the height at which 4H-SiC, below, meets TiC. The energies in sites count from that lowest site at the interface. Every cell is neutral and has one dopant, so in an interior too the dopants form a sheet. Its carriers can pass to the other side, 1 to 2 nm away, so that reference isn't a bulk crystal's at a set Fermi level. The shift is the doped cell's barrier for electrons less the clean cell's, from the electrostatic potential at the deep atoms of each side, so that it includes any band bending in the first 1 to 2 nm. The barrier for holes changes by as much the other way. A barrier lies between the Fermi level and a band edge of bulk 4H-SiC, and is negative where the Fermi level is in that band. It wasn't tried in place of C, Si or Ti, where it may lie lower.", "warnings": ["Inside 4H-SiC the dopant trades some charge with TiC, which lowers that reference by an amount that depends on its depth and density.", "Some of these results are doubtful; see the notes after them."], "dopant_density_in_1e14_per_cm2": 3.05, "segregation_energy_eV": {"from the interior of 4H-SiC": {"r2SCAN": -2.69, "HSE06": -2.9}, "from the interior of TiC": {"r2SCAN": -0.62, "HSE06": -0.66}}, "electron_barrier_shift_eV": {"r2SCAN": -0.06, "HSE06": -0.07}, "lowest_site_at_the_interface": {"relaxed_in": "r2SCAN", "place": "the interface", "sort": "as an interstitial", "height_over_the_boundary_A": 0.2, "neighbours": "3 Ti at 1.96 Å"}, "partition_energy_eV": {"inside TiC less inside 4H-SiC": {"r2SCAN": -2.07, "HSE06": -2.24}}, "barriers_eV": {"r2SCAN": {"clean": {"for electrons": 1.07, "for holes": 1.53}, "doped": {"for electrons": 1.01, "for holes": 1.59}}, "HSE06": {"clean": {"for electrons": 1.27, "for holes": 1.87}, "doped": {"for electrons": 1.2, "for holes": 1.94}}}, "at_a_lower_density_in_r2SCAN": {"dopant_density_in_1e14_per_cm2": 0.76, "segregation_energy_eV": {"from the interior of 4H-SiC": -2.25, "from the interior of TiC": -0.64}, "electron_barrier_shift_eV": -0.02, "neighbours_at_the_interface": "3 Ti at 1.95 to 1.96 Å"}, "sites": [{"relaxed_in": "r2SCAN", "place": "the interior of 4H-SiC", "sort": "as an interstitial", "height_over_the_boundary_A": -15.6, "neighbours": "3 Si at 1.83 to 1.84 Å", "counts_as_the_interface": false, "energy_eV": {"r2SCAN": 2.72}, "raises_the_upper_ends_levels_against_the_lowers_by_eV": {"r2SCAN": -1.46}}, {"relaxed_in": "r2SCAN", "place": "the interior of 4H-SiC", "sort": "as an interstitial", "height_over_the_boundary_A": -10.5, "neighbours": "3 Si at 1.83 Å", "counts_as_the_interface": false, "energy_eV": {"r2SCAN": 2.69, "HSE06": 2.9}, "raises_the_upper_ends_levels_against_the_lowers_by_eV": {"r2SCAN": -1.32}}, {"relaxed_in": "r2SCAN", "place": "the interface", "sort": "as an interstitial", "height_over_the_boundary_A": 0.2, "neighbours": "3 Ti at 1.96 Å", "counts_as_the_interface": true, "energy_eV": {"r2SCAN": 0.0, "HSE06": 0.0}, "electron_barrier_shift_eV": {"r2SCAN": -0.06, "HSE06": -0.07}}, {"relaxed_in": "r2SCAN", "place": "the interface", "sort": "as an interstitial", "height_over_the_boundary_A": 0.3, "neighbours": "1 Si at 1.57 Å and 3 Ti at 1.96 Å", "counts_as_the_interface": true, "energy_eV": {"r2SCAN": 0.07, "HSE06": 0.17}, "electron_barrier_shift_eV": {"r2SCAN": -0.24, "HSE06": -0.28}}, {"relaxed_in": "r2SCAN", "place": "the interface", "sort": "as an interstitial", "height_over_the_boundary_A": 3.6, "neighbours": "1 C at 1.14 Å and 3 Ti at 1.85 Å", "counts_as_the_interface": true, "energy_eV": {"r2SCAN": 0.64}, "electron_barrier_shift_eV": {"r2SCAN": 0.03}}, {"relaxed_in": "r2SCAN", "place": "the interface", "sort": "as an interstitial", "height_over_the_boundary_A": 4.3, "neighbours": "1 C at 1.14 Å and 3 Ti at 1.84 to 1.87 Å", "counts_as_the_interface": true, "energy_eV": {"r2SCAN": 0.64}, "electron_barrier_shift_eV": {"r2SCAN": 0.04}}, {"relaxed_in": "r2SCAN", "place": "the interior of TiC", "sort": "as an interstitial", "height_over_the_boundary_A": 5.8, "neighbours": "1 C at 1.14 Å and 3 Ti at 1.85 Å", "counts_as_the_interface": false, "energy_eV": {"r2SCAN": 0.62}}, {"relaxed_in": "r2SCAN", "place": "the interior of TiC", "sort": "as an interstitial", "height_over_the_boundary_A": 6.8, "neighbours": "1 C at 1.14 Å and 3 Ti at 1.86 to 1.87 Å", "counts_as_the_interface": false, "energy_eV": {"r2SCAN": 0.62, "HSE06": 0.66}}], "change_in_an_electrons_potential_energy": {"about": "In r²SCAN, with the dopant on that lowest site: the median over the other atoms in slices of 4 Å, against the deep atoms of 4H-SiC.", "height_over_the_boundary_A": [-24, -22, -18, -14, -10, -6, -2, 2, 6, 10, 14, 17], "eV": [0.01, 0.01, 0.0, -0.01, -0.01, -0.01, -0.01, 0.0, 0.05, 0.06, 0.06, 0.05]}, "structures": {"about": "Cartesian positions in Å, both relaxed in r²SCAN. The doped one has the lowest site at the interface, and began with the dopant in a hole of the clean one. Atoms count from 1.", "cell": [[6.1552, 0.0, 0.0], [-3.0776, 5.3306, 0.0], [0.0, 0.0, 55.4776]], "boundary_z": 31.88, "held_atoms": [1, 2, 9, 10, 17, 18, 25, 26, 33, 34, 35, 36, 118, 119, 125, 126, 132, 133, 139, 140], "clean": ["C -0.002 3.590 7.600", "Si 1.537 4.479 8.190", "C 1.535 4.480 10.076", "Si -0.004 0.038 10.712", "C -0.007 0.039 12.604", "Si 1.532 4.482 13.233", "C 1.530 4.483 15.118", "Si -0.009 3.595 15.754", "C 1.537 0.925 7.600", "Si 3.076 1.813 8.190", "C 3.074 1.815 10.076", "Si -1.543 2.703 10.712", "C -1.545 2.705 12.604", "Si 3.071 1.816 13.233", "C 3.069 1.817 15.118", "Si 1.530 0.929 15.754", "C 3.076 3.590 7.600", "Si -1.540 4.479 8.190", "C -1.543 4.480 10.076", "Si 3.073 0.038 10.712", "C 3.071 0.039 12.604", "Si -1.546 4.482 13.233", "C -1.548 4.483 15.118", "Si 3.068 3.595 15.754", "C 4.615 0.925 7.600", "Si -0.002 1.813 8.190", "C -0.004 1.815 10.076", "Si 1.535 2.703 10.712", "C 1.532 2.704 12.604", "Si -0.007 1.816 13.233", "C -0.009 1.817 15.118", "Si 4.607 0.929 15.754", "H -0.002 3.590 6.500", "H 1.537 0.925 6.500", "H 3.076 3.590 6.500", "H 4.615 0.925 6.500", "C -0.011 3.596 17.646", "Si 1.527 4.484 18.274", "C 1.525 4.486 20.159", "Si -0.014 0.044 20.794", "C -0.017 0.045 22.686", "Si 1.522 4.487 23.314", "C 1.520 4.489 25.199", "Si -0.019 3.600 25.834", "C -0.022 3.602 27.727", "Si 1.516 4.491 28.352", "C 1.513 4.492 30.229", "Si -0.026 0.050 30.871", "C 4.605 0.930 17.646", "Si -0.012 1.819 18.274", "C -0.014 1.820 20.159", "Si 1.524 2.709 20.794", "C 1.522 2.710 22.686", "Si -0.017 1.822 23.314", "C -0.019 1.823 25.199", "Si 4.597 0.935 25.834", "C 4.594 0.937 27.727", "Si -0.022 1.825 28.352", "C -0.026 1.827 30.229", "Si 1.513 2.716 30.870", "Ti 1.511 4.494 32.909", "C 3.049 3.606 34.034", "Ti 3.048 0.053 35.343", "C 1.510 4.494 36.546", "Ti 1.509 0.941 37.797", "Ti -0.028 1.828 32.909", "C 1.510 0.940 34.034", "Ti -1.568 2.718 35.343", "C -0.029 1.829 36.546", "Ti 3.048 3.606 37.797", "C 3.066 3.596 17.646", "Si -1.551 4.484 18.274", "C -1.553 4.486 20.159", "Si 3.063 0.044 20.794", "C 3.061 0.045 22.686", "Si -1.556 4.487 23.314", "C -1.558 4.489 25.199", "Si 3.058 3.600 25.834", "C 3.056 3.602 27.727", "Si -1.561 4.491 28.352", "C -1.564 4.492 30.229", "Si 3.052 0.051 30.871", "C 1.527 0.930 17.646", "Si 3.066 1.819 18.274", "C 3.064 1.820 20.159", "Si -1.553 2.709 20.794", "C -1.556 2.710 22.686", "Si 3.061 1.822 23.314", "C 3.058 1.823 25.199", "Si 1.519 0.935 25.834", "C 1.517 0.937 27.727", "Si 3.055 1.825 28.352", "C 3.052 1.827 30.229", "Si -1.565 2.716 30.870", "Ti -1.567 4.494 32.909", "C -0.029 3.606 34.034", "Ti -0.030 0.053 35.343", "C -1.568 4.494 36.546", "Ti 4.587 0.941 37.797", "Ti 3.050 1.828 32.909", "C 4.588 0.940 34.034", "Ti 1.509 2.718 35.343", "C 3.049 1.829 36.546", "Ti -0.030 3.606 37.797", "C 1.513 2.716 39.039", "Ti -1.564 4.492 40.267", "C 3.052 0.050 39.039", "Ti -0.025 1.827 40.267", "C -1.565 2.716 39.039", "Ti 1.514 4.492 40.267", "C -0.026 0.051 39.038", "Ti 3.053 1.827 40.267", "C -0.021 3.601 41.528", "Ti -0.016 0.044 42.747", "C -1.553 4.486 44.020", "Ti 4.611 0.927 45.234", "C -0.009 0.040 46.515", "Ti 3.076 1.813 47.732", "C 4.615 0.924 48.978", "C 1.518 0.936 41.528", "Ti -1.554 2.710 42.747", "C -0.014 1.820 44.020", "Ti 3.073 3.592 45.234", "C -1.547 2.706 46.515", "Ti 1.538 4.478 47.732", "C 3.077 3.590 48.978", "C 3.057 3.601 41.528", "Ti 3.062 0.044 42.747", "C 1.525 4.486 44.020", "Ti 1.534 0.927 45.234", "C 3.069 0.040 46.515", "Ti -0.001 1.813 47.732", "C 1.538 0.924 48.978", "C 4.596 0.936 41.528", "Ti 1.523 2.710 42.747", "C 3.064 1.820 44.020", "Ti -0.005 3.592 45.234", "C 1.530 2.706 46.515", "Ti -1.540 4.478 47.732", "C -0.001 3.590 48.978"], "doped": ["C -0.002 3.590 7.538", "Si 1.537 4.479 8.128", "C 1.534 4.481 10.014", "Si -0.005 0.039 10.650", "C -0.008 0.040 12.542", "Si 1.531 4.483 13.171", "C 1.528 4.485 15.057", "Si -0.011 3.596 15.693", "C 1.537 0.925 7.538", "Si 3.076 1.813 8.128", "C 3.073 1.815 10.014", "Si -1.544 2.704 10.650", "C -1.546 2.706 12.542", "Si 3.070 1.818 13.171", "C 3.067 1.819 15.057", "Si 1.528 0.931 15.693", "C 3.076 3.590 7.538", "Si -1.540 4.479 8.128", "C -1.543 4.481 10.014", "Si 3.073 0.039 10.650", "C 3.070 0.040 12.542", "Si -1.547 4.483 13.171", "C -1.549 4.485 15.057", "Si 3.067 3.596 15.693", "C 4.615 0.925 7.538", "Si -0.002 1.813 8.128", "C -0.005 1.815 10.014", "Si 1.534 2.704 10.650", "C 1.531 2.706 12.542", "Si -0.008 1.818 13.171", "C -0.011 1.819 15.057", "Si 4.605 0.931 15.693", "H -0.002 3.590 6.438", "H 1.537 0.925 6.438", "H 3.076 3.590 6.438", "H 4.615 0.925 6.438", "C -0.013 3.598 17.585", "Si 1.525 4.487 18.213", "C 1.522 4.488 20.099", "Si -0.017 0.046 20.734", "C -0.019 0.048 22.626", "Si 1.519 4.490 23.254", "C 1.517 4.491 25.139", "Si -0.022 3.603 25.776", "C -0.025 3.604 27.670", "Si 1.513 4.493 28.297", "C 1.511 4.495 30.175", "Si -0.028 0.052 30.835", "C 4.603 0.933 17.585", "Si -0.014 1.821 18.214", "C -0.016 1.823 20.099", "Si 1.522 2.712 20.734", "C 1.520 2.713 22.626", "Si -0.020 1.825 23.254", "C -0.022 1.826 25.139", "Si 4.595 0.937 25.775", "C 4.593 0.938 27.667", "Si -0.025 1.828 28.297", "C -0.028 1.828 30.175", "Si 1.523 2.710 30.808", "Ti 1.490 4.484 32.890", "C 3.046 3.611 34.012", "Ti 3.044 0.055 35.325", "C 1.511 4.497 36.539", "Ti 1.507 0.942 37.784", "Ti -0.031 1.851 32.891", "C 1.504 0.940 34.012", "Ti -1.572 2.720 35.325", "C -0.031 1.826 36.539", "Ti 3.046 3.607 37.784", "C 3.064 3.598 17.585", "Si -1.553 4.487 18.214", "C -1.555 4.488 20.099", "Si 3.061 0.046 20.734", "C 3.058 0.048 22.626", "Si -1.558 4.490 23.254", "C -1.561 4.491 25.139", "Si 3.055 3.604 25.775", "C 3.053 3.606 27.667", "Si -1.564 4.493 28.296", "C -1.568 4.495 30.174", "Si 3.049 0.066 30.807", "C 1.525 0.933 17.585", "Si 3.064 1.821 18.213", "C 3.061 1.823 20.099", "Si -1.556 2.712 20.734", "C -1.558 2.713 22.626", "Si 3.058 1.825 23.255", "C 3.056 1.826 25.140", "Si 1.515 0.937 25.775", "C 1.512 0.938 27.666", "Si 3.052 1.827 28.283", "C 3.049 1.829 30.155", "Si -1.580 2.711 30.807", "Ti -1.551 4.485 32.889", "C -0.031 3.607 34.109", "Ti -0.032 0.054 35.321", "C -1.572 4.497 36.539", "Ti 4.585 0.942 37.783", "Ti 3.046 1.830 32.870", "C 4.588 0.940 34.010", "Ti 1.507 2.719 35.325", "C 3.047 1.830 36.547", "Ti -0.032 3.607 37.790", "C 1.511 2.717 39.033", "Ti -1.565 4.492 40.260", "C 3.051 0.050 39.033", "Ti -0.025 1.826 40.260", "C -1.565 2.717 39.033", "Ti 1.514 4.493 40.260", "C -0.027 0.051 39.038", "Ti 3.052 1.827 40.262", "C -0.021 3.601 41.527", "Ti -0.015 0.044 42.745", "C -1.553 4.486 44.018", "Ti 4.611 0.927 45.233", "C -0.008 0.040 46.513", "Ti 3.076 1.813 47.732", "C 4.615 0.925 48.978", "C 1.518 0.936 41.525", "Ti -1.553 2.710 42.743", "C -0.014 1.820 44.018", "Ti 3.073 3.592 45.233", "C -1.547 2.706 46.512", "Ti 1.538 4.478 47.732", "C 3.077 3.590 48.978", "C 3.057 3.601 41.525", "Ti 3.062 0.044 42.743", "C 1.525 4.486 44.018", "Ti 1.534 0.927 45.233", "C 3.069 0.040 46.512", "Ti -0.001 1.813 47.732", "C 1.538 0.925 48.978", "C 4.595 0.936 41.524", "Ti 1.523 2.710 42.743", "C 3.064 1.820 44.019", "Ti -0.005 3.592 45.234", "C 1.530 2.706 46.513", "Ti -1.540 4.478 47.732", "C -0.001 3.590 48.978", "H -0.030 3.606 32.011"]}, "notes_on_the_results": {"warnings": ["In r²SCAN a site at the interface is only 0.07 eV over the interface's lowest and gives a shift of −0.24 eV, so the shift hangs on which is taken.", "The clean cell has a built-in field, so its band edges are followed to the boundary, and in r²SCAN its barriers change by 0.02 eV for each Å by which that is placed differently.", "In r²SCAN the segregation energy from 4H-SiC changes by +0.44 eV at the lower density, so the main value isn't a lone dopant's.", "With spin, a site in the interior of 4H-SiC kept a moment, but the metal turned magnetic too. It is given without spin, and so lies somewhat too high."]}, "run_times": ["r²SCAN relaxation in our DFT code, 42 runs (140 to 141 atoms): 113 to 826 s each on 16 vCPUs (AMD EPYC).", "search of the dopant's sites with the learned potential PET-MAD (140 atoms): 392 s on 16 vCPUs (AMD EPYC).", "r²SCAN single point in our DFT code, 19 runs (140 to 141 atoms): 102 to 460 s each on 16 vCPUs (AMD EPYC).", "HSE06 single point in our DFT code, 10 runs (140 to 141 atoms): 221 to 485 s each on 32 vCPUs (AMD EPYC, Intel Xeon).", "r²SCAN relaxation in our DFT code, 4 runs (560 to 561 atoms): 192 to 1,211 s each on 32 vCPUs (AMD EPYC).", "r²SCAN single point in our DFT code, 4 runs (560 to 561 atoms): 202 to 816 s each on 32 vCPUs (AMD EPYC).", "r²SCAN band edges of a bulk crystal in our DFT code, 2 runs (8 atoms): 7 s each on 16 vCPUs (AMD EPYC).", "HSE06 band edges of a bulk crystal in our DFT code (8 atoms): 13 s on 16 vCPUs (AMD EPYC)."]}